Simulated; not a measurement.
{"material": "amorphous SiO₂/largely crystalline HfO₂ with an oxide layer of 50% Ta and 50% Y, at 3.6×10¹⁴ cations/cm²", "family": "thinner and thicker dipole layers between amorphous silica and largely crystalline hafnia", "design": {"dopant": "Y", "codopant": "Ta", "share": 50, "cations": 4}, "added_cations_1e14_per_cm2": {"Ta": 1.81, "Y": 1.81}, "method": "Learned potentials made this structure. NEP89 quenched the two films, and PET-MAD relaxed them, and then, with every mass set to 25 u, melted the middle of the stack at 5000 K, held it at 3200 K for 4.5 ps, cooled it to 1400 K in 9 ps and then to 100 K, and relaxed it. r²SCAN at 500 eV (PAW, Γ point, dipole correction) then relaxed it for up to 12 steps, towards 0.12 eV/Å. Atoms tagged 0 stayed where the potentials put them, and those tagged 2 moved as one body. The undoped stacks' and crystalline oxides' values were calculated beforehand in the DFT code, with the same PAW files. A threshold shift is the vacuum step of a blank, which is the same stack with a layer of HfO₂, less this stack's. The blank's layer has as many cations as this one. What HSE06 adds to the blank is taken from a blank with eight. No cell was tested for whether bonds still join the silica to the hafnia.", "check_against_measurements": "At this dose the method failed its check. With La, Al and Y, mean shifts from the blank were 0.165 V off, where predicting no shift gives 0.166, though the three came out in the measured order. From the stack with no layer, which wasn't the check's zero, they were 0.05 V off. The measured values were interpolated or scaled from other doses, and the other elements and quantities are unchecked at this one. Measured with Ta alone, in other stacks: about +0.1 V from a cap of unknown dose (Sato et al., VLSI Symposium 2008). Measured with Y alone, in other stacks: −0.14 V for 0.1 nm of its oxide, and −0.22 V for 0.7 nm (Zheng et al., IEEE Transactions on Electron Devices, 2022).", "limits": "There is no silicon channel, gate metal or fixed charge, and the layer was put at the interface by hand. The potentials have no explicit long-range electrostatics. PET-MAD's energies favour large dipoles more than r²SCAN's do, so it probably exaggerates differences between layers. The slab's free faces can set its gap. The melt's height is fixed by an assumed volume for each oxide, which the added thickness mostly repeats.", "note": "This is one small glass. Its step scatters from glass to glass by 0.6 to 1.2 V, depending on the layer, so only the mean of many is a prediction. A state's shares are as the DFT code divides it among the atoms, and another division would give other shares.", "zero_of_the_shifts": "The blank only adds HfO₂ to HfO₂, which should shift nothing, yet its vacuum step lies 0.21 ± 0.05 V from that of the stack with no layer, for an unknown cause. So the zero of these shifts is unsure by about that much, and those from the blank were mostly more negative than the measured ones. This layer's mean shift is negative from the blank and positive from the stack with no layer, so the calculation doesn't show which way it moves a threshold.", "threshold_shift_of_all_cells_V": {"mean": -0.13, "standard_error": 0.082, "cells": 127, "mean_from_the_stack_with_no_layer": 0.084}, "r2SCAN": {"vacuum_step_hafnia_less_silica_eV": -0.627, "slab_gap_eV": 3.695, "highest_filled_state_shares": {"O": 0.95, "Si": 0.0, "Hf": 0.05, "Y": 0.0, "Ta": 0.0}, "lowest_empty_state_shares": {"O": 0.33, "Si": 0.01, "Hf": 0.12, "Y": 0.01, "Ta": 0.53}, "threshold_shift_V": -0.561, "largest_force_left_eV_per_angstrom": 0.052, "dopants": {"Ta": {"effective_coordination_number": 5.33, "oxygen_bond_angstrom": 1.984, "share_of_its_oxygens_on_Si": 0.25, "share_of_its_oxygens_on_Hf": 0.92}, "Y": {"effective_coordination_number": 5.03, "oxygen_bond_angstrom": 2.265, "share_of_its_oxygens_on_Si": 0.9, "share_of_its_oxygens_on_Hf": 0.2}}, "Si_O_Si_bridges": 41, "oxygens_on_one_Si": 14, "O_O_bonds": 0}, "structure_from_the_learned_potentials": {"cell_angstrom": [10.5, 10.5, 28.0], "elements": "O O O O O O Si O O O O O Si Si O O Si O O Si O O Si Si O O O Si O Si Si O O O O O Si O O O Si O O Si Si Si O Si Si Si Si Si O O Si Si O O O O O Si O O Si O O O O O O O Hf O Hf Hf O Hf Hf Hf O Hf O O O O O O O Hf Hf O Hf Hf O O O O Hf O O O Hf O O O O Hf O O O O O Hf O O O Hf Hf Hf O Hf O O O Hf Hf O O O O O O O O O O Hf Hf O O O Hf O O Y Ta O Ta O O O O O O Y", "tags": "110111010000111101000011111101010110011010100010111110011111100110000001211121212222122121212111212211212112111221112111122221221122122221211122111111111111", "positions_angstrom": [[0.406, 3.608, 12.237], [0.983, 6.78, 16.749], [5.738, 10.232, 6.29], [4.156, 4.765, 9.969], [1.727, 1.386, 12.383], [3.575, 0.348, 10.802], [6.43, 6.566, 7.519], [0.097, 5.976, 11.384], [1.25, 0.537, 7.404], [0.655, 1.933, 5.283], [3.642, 8.702, 6.729], [6.142, 5.999, 9.04], [4.528, 9.737, 14.666], [4.796, 6.266, 9.902], [10.048, 1.31, 9.062], [3.641, 8.851, 13.578], [0.728, 7.141, 7.92], [1.97, 2.037, 9.702], [9.621, 7.134, 5.373], [8.644, 1.46, 8.258], [10.139, 5.967, 7.677], [3.02, 0.403, 5.611], [4.801, 3.413, 10.572], [8.606, 1.007, 13.272], [6.014, 9.028, 14.388], [7.971, 2.003, 12.129], [8.509, 10.059, 12.552], [2.675, 1.663, 11.126], [0.461, 9.756, 5.178], [2.25, 7.898, 13.629], [0.999, 1.764, 8.44], [1.347, 8.614, 14.819], [2.16, 6.698, 7.267], [1.116, 7.384, 9.476], [3.682, 2.864, 11.622], [4.944, 6.432, 6.804], [1.363, 0.512, 5.787], [7.722, 2.289, 9.354], [9.86, 7.838, 13.348], [7.773, 0.113, 8.032], [4.73, 0.555, 9.618], [8.379, 9.39, 5.861], [8.741, 4.939, 13.116], [7.14, 9.61, 6.918], [4.124, 10.233, 6.668], [3.674, 7.267, 7.439], [4.489, 0.805, 14.264], [10.28, 2.947, 6.268], [0.598, 7.457, 11.003], [8.894, 8.505, 12.266], [0.843, 2.46, 13.251], [7.753, 2.962, 10.82], [6.871, 4.577, 15.214], [0.056, 8.493, 7.324], [9.87, 8.713, 5.871], [6.387, 7.582, 15.184], [10.071, 1.576, 13.709], [9.834, 8.48, 10.937], [5.066, 2.164, 9.591], [7.468, 7.733, 12.058], [8.862, 4.122, 10.701], [9.252, 5.818, 6.321], [8.962, 2.128, 6.806], [1.777, 7.929, 12.057], [9.779, 4.715, 11.92], [9.746, 4.379, 5.677], [3.961, 7.389, 9.035], [6.796, 8.162, 7.582], [7.65, 5.815, 6.726], [4.055, 0.388, 8.162], [0.745, 3.134, 7.584], [5.841, 10.032, 10.119], [5.113, 6.671, 21.292], [10.035, 4.466, 18.24], [5.299, 0.152, 17.647], [3.327, 2.132, 15.256], [5.112, 2.787, 22.765], [10.302, 6.378, 18.427], [3.362, 4.083, 22.395], [9.942, 7.305, 15.248], [1.613, 2.788, 22.768], [6.864, 9.334, 22.393], [10.363, 0.304, 21.007], [6.862, 2.833, 20.811], [4.944, 9.123, 18.814], [5.115, 8.039, 22.763], [5.112, 10.479, 22.817], [2.158, 9.13, 17.739], [3.361, 2.832, 20.81], [1.973, 5.227, 15.786], [3.363, 9.334, 22.393], [8.551, 1.85, 19.123], [6.86, 4.083, 22.395], [10.361, 2.491, 18.469], [1.915, 0.682, 15.466], [4.899, 3.993, 18.082], [3.363, 0.305, 21.003], [6.221, 7.182, 16.776], [8.611, 6.669, 21.293], [10.366, 8.084, 20.806], [1.722, 6.674, 19.2], [7.218, 9.67, 17.59], [10.363, 9.331, 22.394], [4.161, 4.048, 15.482], [3.364, 5.556, 21.006], [3.814, 1.538, 17.096], [5.124, 1.614, 19.197], [1.612, 6.669, 21.291], [7.913, 0.823, 14.722], [3.675, 6.201, 16.944], [5.09, 6.788, 11.396], [8.613, 8.038, 22.764], [8.612, 10.48, 22.822], [6.749, 2.913, 18.669], [1.629, 1.786, 19.183], [2.065, 3.653, 17.225], [10.364, 2.831, 20.813], [8.485, 0.586, 16.597], [8.705, 4.52, 16.153], [3.291, 2.801, 18.585], [8.972, 6.445, 16.838], [5.114, 1.42, 21.292], [3.364, 8.082, 20.808], [1.612, 5.229, 22.818], [5.112, 5.229, 22.82], [6.75, 7.932, 18.678], [1.613, 1.419, 21.295], [8.614, 2.789, 22.768], [8.527, 7.027, 19.214], [5.347, 6.483, 14.596], [8.609, 5.229, 22.821], [6.861, 5.555, 21.005], [10.459, 5.131, 15.197], [6.866, 8.084, 20.807], [1.612, 8.038, 22.762], [6.865, 0.307, 21.005], [1.614, 10.479, 22.82], [3.388, 7.606, 18.497], [10.362, 4.083, 22.397], [9.178, 2.616, 16.64], [5.174, 6.701, 19.17], [7.164, 4.581, 17.64], [8.615, 1.421, 21.296], [10.36, 5.556, 21.007], [2.396, 6.393, 14.18], [5.6, 8.839, 11.854], [1.083, 9.855, 16.421], [1.78, 3.148, 14.402], [5.394, 5.133, 16.506], [4.359, 9.518, 16.228], [10.452, 0.629, 17.416], [6.294, 3.749, 11.232], [7.853, 7.206, 14.688], [6.708, 1.609, 17.137], [9.703, 9.216, 16.099], [6.775, 5.666, 13.045]]}, "structure_after_r2SCAN": {"cell_angstrom": [10.5, 10.5, 28.0], "elements": "O O O O O O Si O O O O O Si Si O O Si O O Si O O Si Si O O O Si O Si Si O O O O O Si O O O Si O O Si Si Si O Si Si Si Si Si O O Si Si O O O O O Si O O Si O O O O O O O Hf O Hf Hf O Hf Hf Hf O Hf O O O O O O O Hf Hf O Hf Hf O O O O Hf O O O Hf O O O O Hf O O O O O Hf O O O Hf Hf Hf O Hf O O O Hf Hf O O O O O O O O O O Hf Hf O O O Hf O O Y Ta O Ta O O O O O O Y", "tags": "110111010000111101000011111101010110011010100010111110011111100110000001211121212222122121212111212211212112111221112111122221221122122221211122111111111111", "positions_angstrom": [[0.155, 3.665, 11.967], [0.629, 7.122, 16.517], [5.738, 10.232, 6.29], [4.043, 4.735, 9.761], [1.617, 1.54, 12.353], [3.553, 0.392, 10.838], [6.43, 6.566, 7.519], [-0.016, 6.115, 11.32], [1.25, 0.537, 7.404], [0.655, 1.933, 5.283], [3.642, 8.702, 6.729], [6.142, 5.999, 9.04], [4.24, 10.037, 14.437], [4.745, 6.201, 9.837], [10.043, 1.322, 9.069], [3.339, 9.122, 13.398], [0.728, 7.141, 7.92], [1.984, 2.036, 9.676], [9.621, 7.134, 5.373], [8.644, 1.46, 8.258], [10.139, 5.967, 7.677], [3.02, 0.403, 5.611], [4.71, 3.452, 10.479], [8.425, 1.176, 13.084], [5.717, 9.318, 14.155], [7.858, 2.2, 11.952], [8.417, 10.25, 12.342], [2.631, 1.712, 11.132], [0.461, 9.756, 5.178], [1.924, 8.222, 13.465], [0.999, 1.764, 8.44], [0.994, 8.973, 14.59], [2.16, 6.698, 7.267], [1.084, 7.452, 9.45], [3.63, 2.937, 11.579], [4.944, 6.432, 6.804], [1.363, 0.512, 5.787], [7.682, 2.367, 9.234], [9.588, 7.973, 13.078], [7.773, 0.113, 8.032], [4.694, 0.583, 9.615], [8.379, 9.39, 5.861], [8.531, 5.073, 12.923], [7.14, 9.61, 6.918], [4.124, 10.233, 6.668], [3.674, 7.267, 7.439], [4.213, 1.094, 14.019], [10.28, 2.947, 6.268], [0.381, 7.611, 10.893], [8.631, 8.682, 12.003], [0.615, 2.629, 13.082], [7.645, 3.138, 10.65], [6.537, 4.876, 14.998], [0.056, 8.493, 7.324], [9.87, 8.713, 5.871], [6.074, 7.858, 14.923], [9.877, 1.728, 13.581], [9.56, 8.541, 10.662], [5.028, 2.174, 9.566], [7.182, 7.955, 11.852], [8.688, 4.35, 10.48], [9.252, 5.818, 6.321], [8.962, 2.128, 6.806], [1.503, 8.263, 11.892], [9.592, 4.865, 11.745], [9.746, 4.379, 5.677], [3.961, 7.389, 9.035], [6.796, 8.162, 7.582], [7.65, 5.815, 6.726], [4.055, 0.388, 8.162], [0.745, 3.134, 7.584], [5.78, 10.036, 10.089], [4.7, 7.008, 21.025], [9.611, 4.799, 17.991], [4.918, 0.475, 17.415], [3.05, 2.423, 14.981], [4.699, 3.124, 22.498], [9.909, 6.711, 18.194], [2.949, 4.42, 22.128], [9.609, 7.628, 15.026], [1.2, 3.125, 22.501], [6.451, 9.672, 22.126], [9.95, 0.642, 20.74], [6.45, 3.171, 20.544], [4.555, 9.447, 18.573], [4.702, 8.377, 22.496], [4.699, 10.817, 22.55], [1.795, 9.496, 17.513], [2.948, 3.17, 20.544], [1.607, 5.541, 15.58], [2.95, 9.671, 22.126], [8.15, 2.157, 18.86], [6.447, 4.421, 22.128], [9.965, 2.827, 18.227], [1.606, 1.018, 15.259], [4.523, 4.316, 17.85], [2.95, 0.643, 20.736], [5.867, 7.481, 16.512], [8.198, 7.007, 21.026], [9.953, 8.421, 20.54], [1.332, 7.003, 18.944], [6.83, 9.983, 17.349], [9.95, 9.668, 22.127], [3.833, 4.341, 15.26], [2.951, 5.893, 20.739], [3.461, 1.891, 16.839], [4.733, 1.941, 18.94], [1.199, 7.007, 21.024], [7.622, 1.052, 14.479], [3.324, 6.525, 16.692], [4.931, 6.678, 11.352], [8.2, 8.376, 22.497], [8.199, 10.818, 22.555], [6.354, 3.232, 18.407], [1.231, 2.111, 18.921], [1.67, 4.034, 17.052], [9.951, 3.168, 20.546], [8.111, 0.887, 16.382], [8.365, 4.84, 15.946], [2.893, 3.124, 18.339], [8.614, 6.784, 16.601], [4.701, 1.758, 21.026], [2.951, 8.42, 20.542], [1.199, 5.566, 22.551], [4.699, 5.567, 22.553], [6.354, 8.251, 18.422], [1.2, 1.757, 21.028], [8.201, 3.126, 22.501], [8.116, 7.342, 18.956], [5.043, 6.791, 14.29], [8.196, 5.566, 22.554], [6.448, 5.893, 20.738], [10.12, 5.43, 15.006], [6.453, 8.421, 20.541], [1.199, 8.375, 22.495], [6.452, 0.645, 20.738], [1.201, 10.816, 22.554], [2.989, 7.942, 18.244], [9.949, 4.421, 22.13], [8.799, 2.926, 16.405], [4.775, 7.025, 18.899], [6.781, 4.911, 17.409], [8.202, 1.758, 21.029], [9.947, 5.893, 20.74], [2.045, 6.716, 13.992], [5.204, 8.831, 11.719], [0.722, 10.208, 16.19], [1.477, 3.453, 14.195], [5.028, 5.445, 16.292], [4.018, 9.832, 15.988], [10.072, 0.955, 17.18], [6.182, 3.888, 11.074], [7.547, 7.473, 14.448], [6.325, 1.928, 16.873], [9.348, 9.538, 15.853], [6.569, 5.846, 12.88]]}, "run_times": ["melt and quench of 2 cells with the learned potential PET-MAD, 64 runs (156 atoms): 2,221 to 5,518 s each on 4 vCPUs (AMD EPYC, Intel Xeon).", "r²SCAN relaxation, 127 runs (156 atoms): 96 to 543 s each on 16 vCPUs (AMD EPYC, Intel Xeon).", "HSE06 single point, 4 runs (156 atoms): 345 to 803 s each on 16 vCPUs (AMD EPYC, Intel Xeon)."]}